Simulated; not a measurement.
{"formula": "RbLiMoO4", "space_group": "Cc", "property": "point defect", "of": {"defect": "interstitial Rb"}, "method": {"name": "r²SCAN supercell at one k-point, searched from several starting structures in PBEsol, relaxed in VASP, given its energies by single points in our DFT code, corrected for its size, and set against HSE06's band edges", "program": "VASP 6.6.1 for the supercells' structures, with our DFT code for their energies, our DFT code for the band edges and the permittivity, and pydefect 0.10.1 for the correction", "known_error": "This sort of defect wasn't checked systematically, but donors' levels deeper than 0.1 eV were 0.4 eV from measured ones on average, and anion vacancies' 0.6 eV; formation energies were 0.5 eV off for Schottky and Frenkel pairs, nearly all in halides, and a like calculation of neutral oxygen vacancies was 0.8 eV off. All those tests but the oxygen vacancies' had VASP's energies for the supercells, and not our DFT code's. The cells weren't relaxed again in our DFT code, which would usually change the energies only slightly."}, "notes": ["Charges from +1 to −1 were calculated, in a supercell of 56 atoms whose images lie 11.2 Å apart. There, at one mean-value k-point, away from Γ, VASP relaxed six defect structures with PBEsol, and then, with r²SCAN, the best at each charge that the defect held. A relaxation stops, often at its first step in the second functional, once it is predicted to gain under 4 meV more in the first or 8 meV in the second, and that gain is counted. One that runs out of steps may have up to 50 meV left. The size correction (after Kumagai and Oba) uses a static permittivity of 4.9 to 5.7 by axis.", "Only its likeliest places were calculated, so a lower one may have been missed. Only the nearest neighbours are listed, so longer bonds may be left out. In such a compound of Mo, HSE06's gap may be too wide as well as too narrow, and the levels' depths err with it. The edges' error also passes into the formation energies of charged states, and of those with a shallow or localised carrier.", "The remaining notes are on the crystal's structure and ground state.", "In a wide-gap oxide of Ti, V, Nb, Ta, Mo or W, the gap in r²SCAN is typically 0 to 15% below the measured edge of absorption, by our tests."], "caution": "Some of these results are doubtful; see the notes after them.", "structure": {"cell": {"a": 9.717, "b": 5.668, "c": 10.034, "beta": 111.07}, "sites": [["Rb", "4a", 0, 0.2187, 0], ["Li", "4a", 0.1194, 0.2407, 0.3708], ["Mo", "4a", 0.2444, 0.2499, 0.7468], ["O", "4a", 0.1152, 0.0594, 0.7783], ["O", "4a", 0.2022, 0.4546, 0.2739], ["O", "4a", 0.236, 0.2118, 0.5693], ["O", "4a", 0.4243, 0.1851, 0.8661]], "relaxed_in": "r²SCAN", "starting_structure": "a calculated one from the Materials Project"}, "values": {"host_band_gap_eV": 6.14, "stable_charges": [1, 0], "further_charges_may_be_stable": true, "transition_levels": [{"charges": "+1/0", "above_valence_band_eV": null, "below_conduction_band_eV": null}], "formation_energy_with_fermi_level_at_valence_band_top_eV": {"+1": -3.74, "0": null}, "formation_energy_with_fermi_level_in_mid_gap_eV": -0.67, "growth_for_these_energies": {"favours_the_defect": "most", "chemical_potentials_from_elements_at_0_K_eV": {"Rb": -1.41}, "in_equilibrium_with": ["solid Rb₂MoO₄ from the Materials Project", "solid Li₄MoO₅", "solid Li₅Mo₃O₈ from our own calculations"]}, "opposite_growth": {"chemical_potentials_from_elements_at_0_K_eV": {"Rb": -3.24}, "in_equilibrium_with": ["O₂ gas at 1000 K and 1 bar", "solid Li₂MoO₄ from the Materials Project", "solid Rb₄Mo₅O₁₇ (structure by analogy)"], "adds_to_formation_energy_eV": 1.83}, "unpaired_electrons": {"+1": 0, "0": 1}}, "ground_state": {"method": "r²SCAN", "program": "our DFT code", "energy_above_hull_meV_per_atom": 0, "magnetic_order": "none"}, "notes_on_the_results": {"notes": ["Aligned by the mean electrostatic potential, HSE06's valence-band top lies 0.71 eV below r²SCAN's, and its conduction-band bottom 0.38 eV above r²SCAN's, whose gap is 5.04 eV with the supercell's settings. Unless it is said below, a deep level stays put while those edges move, so its depth changes by that edge's shift.", "The formation energies and levels are from single points in our DFT code with r²SCAN, at the same k-point, on the structures that VASP relaxed: the perfect cell's and the defect's at charges of +1 and 0. The elements' energies are our DFT code's too, as the chemical potentials are. The structures, the spins, the orbitals that decide which states count and the relaxation that follows a capture are VASP's. So are r²SCAN's own gap and band edges above.", "It isn't clear whether one of its orbitals shifts with a band edge from r²SCAN to HSE06, which leaves its donor level (between 0.43 and 0.81 eV below the conduction-band bottom) unsettled.", "At a charge of +1, it has 8 O at 2.82 to 3.27 Å and 1 Mo at 3.43 Å. At a charge of 0, with one unpaired electron and 72% of the atoms' spin on four Mo, it has 8 O at 2.81 to 3.26 Å and 1 Mo at 3.43 Å.", "From its element at 0 K, whatever else that would form, it costs 1.41 eV less.", "At a charge of 0 the defect can capture a hole from the valence-band top, which frees 5.33 eV. Its luminescence isn't settled, since its level (+1/0) turns on whether one of its orbitals moves with a band edge, which is in doubt, so these numbers are only for information. The atoms then move, by 1.0 amu^½ Å in mass-weighted distance, and give 0.41 eV to phonons, so the emission peaks at 4.91 eV. Of that relaxation, 0.31 eV is the correction for the cell's size, mostly for the ions' polarisation beyond it. The motion and its forces are only those within the cell. By the forces that set off that motion, the phonons' mean energy is 93 meV, and so the Huang–Rhys factor is 4.4. That makes the band 0.46 eV wide at half its height in the cold, and 0.47 eV at 300 K. The two states' parabolas cross 14.7 eV up, which is the classical barrier to capture without light. Any error in HSE06's gap passes into these energies.", "These numbers aren't settled, and are only for information. With the Fermi level at the valence-band top, the formation energy came out at 1.58 eV at a charge of 0. Counted from the valence-band top, the runs put the level (+1/0) at 5.33 eV.", "O₂ is taken as no richer than at 1000 K and 1 bar, and all else is at 0 K. With the Fermi level less than 3.74 eV above the valence-band top its energy is below zero, so it would form until it had pushed the Fermi level back."]}, "run_times": {"this_property": ["Our DFT code, r²SCAN single point (14 atoms, 32 k-points): 12 s on 4 vCPUs (Intel Xeon).", "Our DFT code, HSE06 single point with band energies (14 atoms, 24 k-points, bands at 2 k-points): 59 s on 16 vCPUs (Intel Xeon).", "Our DFT code, r²SCAN single point with band energies (14 atoms, 75 k-points, bands at 4 k-points): 20 s on 4 vCPUs (Intel Xeon).", "Our DFT code, r²SCAN DFPT Γ-point phonons, permittivity and Born charges with their ground state (14 atoms, 32 k-points, further k-points of its own for the field's response): 32 s on 16 vCPUs (AMD EPYC).", "pydefect, finite-size charge corrections, 8 runs: 2 to 3 s each on 4 vCPUs (AMD EPYC), summing to 19 s.", "Our DFT code, r²SCAN single point, 3 runs (1 k-point): from 19 s (56 atoms) to 81 s (57 atoms, spin-polarised) on 4 vCPUs (Intel Xeon), summing to 2.1 min.", "Its runs, timed or not, include those on the perfect crystal, and any on an element, but not those behind its hull of competing phases."]}}